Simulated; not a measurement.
{"film": "amorphous InGaZnO₄", "defect": "a proton", "series": "Protons in whole cells of amorphous In–Ga–Zn oxides, from film to film", "method": "Plane-wave PAW DFT in our DFT code, at the one k-point (¼, ¼, ¼) and at the film's own fixed lattice. r²SCAN found the structures, with the middle of a smooth cutoff at 330 eV in the searches and then at 540 eV. HSE06, DD-PBE0 and HISS are single points at those structures, at 510 eV. DD-PBE0 has 1/ε∞ = 0.276 of exact exchange, by the film's calculated ε∞, and HISS is a double range-separated hybrid. An even number of electrons was relaxed without spin, and then tested for a lower magnetic state in r²SCAN, but not in the hybrids. \"HSE06, relaxed\" has each structure converged again in HSE06. The search alone was at the k-point (½, ½, ½). A site is named by the metals about its O in the perfect film. The proton was relaxed from three starts on every O, and from more on the lower ones, with no anneal of the film. The hydride was relaxed in holes throughout the cell, and again about the lowest. A minimum or a hop wasn't kept if its atoms that move over 0.5 Å are 20 or more, and form a chain across the cell, and so join their own images. A glass can relax for good when it's disturbed. So at low or limiting minima the defect was undone and the film relaxed, and any gain of over 0.05 eV was added back there, and at each minimum that is nearer to that film than to the first. That test can miss a gain, so a low site may still owe some of its depth to one. It can also find a gain that a form hadn't taken, which puts that form too high. At −1, H was also searched throughout the cell as a hydroxyl beside two electrons that metals trap, mostly by drawing two metals together as the O between them made way. That search was at (¼, ¼, ¼), and passed over any form whose undoing left the glass itself lower. Each such form has its own correction for images. It had no hops, so how fast it arises is unknown. The table's energies are r²SCAN single points at 540 eV on the search's structures. An O's lowest minimum may also be one that the search for hops came upon, and the low sites were searched hardest. The cell's lowest were relaxed again at 540 eV. A linear fit of ours, of the hybrids' energies to interatomic distances, then picked any further minima of charge +1 that a hybrid might put under the lowest, and up to three of those were converged too. One was passed over if it lay in another relaxed film, or if its own or a neighbour's undoing showed a gain in r²SCAN, or by that fit one of over half its depth in a hybrid. No value is the fit's. A formation energy has the Fermi level at the same method's conduction edge, with the atoms at rest, counts O from ½O₂ and H from ½H₂, and has Kumagai and Oba's correction for a charge's images, as the mean over the cell's converged structures at that charge. The level is the Fermi level at which the lowest forms that were found at the two charges tie, wherever they lie in the cell. It's counted from that edge, so one in the gap is negative. Lengths, charges and harmonic wavenumbers are r²SCAN's. In, Ga and Zn count as bonded to O within 2.65, 2.35 and 2.5 Å, and to H within 2.45, 2.2 and 2.25. A bond to O is broken or made if it passes that by 0.15 Å on both sides.", "film's_making": "The film is modelled by 8 cubic, periodic and stoichiometric cells of 168 atoms, with no surface and no hydrogen of their own. A learned potential cooled each from a melt, at 10 K/ps from 1,900 to 700 K, at no pressure. r²SCAN relaxed the cells to zero pressure, though a cube keeps a shear stress of about 1 GPa, and aged them: it put a vacancy (neutral, and +2) or a proton at each O, or a hydride beside each metal atom, relaxed, undid that and relaxed again, and kept any form that was over 0.04 eV lower with no O–O or metal–metal bond. A wider search can still find lower ones. A sputtered or ALD film isn't made so, and its structure may differ.", "known_errors": "In six cells of different compositions, r²SCAN's search for the proton went on with more starts at every O and about 70% more hops, which lowered the lowest site in one, by 0.06 eV. An anneal by a learned potential, of 32 ps at up to 900 K, then led to a deeper site in two, by 0.12 and 0.18 eV (9 and 15% of the long-range barrier), or in all six, by up to 0.5, if changes that span the cell count. None of those cells was of lowered density. Some of a site's depth in a hybrid may be a gain of the film's that r²SCAN lacks. The remaining tests were of defects at single sites in such films. Forms in five compositions were relaxed again in cells eight times as large, in r²SCAN at the lower cutoff and with no new search. Some bare vacancies then gave their electrons to the band, and fell by 0.4 to 1.5 eV (30% of r²SCAN's gap or more), so the small cell can hold forms that a film wouldn't. They were all three neutral ones whose filled level lay within 0.3 eV of the conduction edge, three of 13 from there to 0.7, and seven of nine at +1 within 0.6, but none of 13 deeper forms. With electrons kept at the defect, 39 levels moved by 0.05 eV (root mean square; 4% of that gap), and 81 formation energies by 0.06, but 20 others, in which more than five atoms move over 0.5 Å, by 0.18 (15%). At the same structures, 16 r²SCAN levels differed in VASP by 0.04 eV, and 40 formation energies by 0.07 (root mean squares; 3 and 5% of the gap). From each method's conduction edge, 29 levels lay on average 0.57 eV higher in r²SCAN than in the RPA with G₀W₀'s edge, and 0.40 higher in HSE06 (19 and 14% of G₀W₀'s gap). DD-PBE0's and HISS's differed from the RPA's by 2 and 5% of it (root mean squares), though their gaps are 17% wider. Those tests were made before the hydroxyl was searched at −1. With about twice the starts its energy stayed within 0.05 eV at 17 of 24 sites, fell at six, by up to 0.3 eV (about 25% of r²SCAN's gap), and rose at one, by 0.4. A site then also starts from the whole cell's other minima, which lowered about one in eight, by a median of 0.3 eV and up to 1.2. Others may be missed by as much. In cells eight times as large, 20 forms with two electrons trapped beside one H were relaxed again too. Five of the nine whose filled level lay over r²SCAN's conduction edge or within 0.3 eV of it gave them to the band, but none of 11 deeper ones. With their electrons kept, their levels moved by 0.05 eV (root mean square; 3% of r²SCAN's gap). With the hydroxyl, 13 r²SCAN levels differed in VASP by 0.02 eV (2% of the gap), and 11 lay on average 0.57 eV over the RPA's, HSE06's 0.36 over, DD-PBE0's 0.04 under and HISS's 0.06 over (19, 12, 1 and 2% of G₀W₀'s gap). The correction for images puts its whole charge at the H, which by a model of two point charges lowers its level by about 0.02 eV.", "lab_check": "We found no measured thermodynamic level or formation energy of this defect in an amorphous film, so those and their trends with composition are unchecked. r²SCAN and HSE06 make H a shallow donor in crystalline ZnO, In₂O₃ and β-Ga₂O₃, as H or muonium is observed to be, while DD-PBE0 and HISS put its (+1/−1) level 0.3 eV under β-Ga₂O₃'s conduction edge. In dense amorphous InGaZnO₄ each method makes the lowest H⁺ stabler than the lowest H⁻ up to the conduction edge, in all eight cells, and in HSE06 no neutral atom was stable at any of 58 sites, as measured carriers and muons imply. A hydroxyl beside two trapped electrons, which was searched after that check, is stabler than the cell's lowest H⁺ at the edge in one of them in DD-PBE0 and HISS, and in none in r²SCAN or HSE06. With no bar set, H⁻'s filled level there (at the 50 or so sites where it stood out from the valence band) was on average 27% shallower in HSE06 than a measured state that grows with H but may be OH's, and 3 to 6% deeper in HISS and DD-PBE0. Five of hydrogen's harmonic wavenumbers in crystalline ZnO and In₂O₃ were 5.3% from measured ones in r²SCAN (root mean square, with the stretches' anharmonicity taken out), which just misses our bar of 5%. HSE06's gap of amorphous InGaZnO₄ is 21% under measured ones, and DD-PBE0's and HISS's are 8 to 9% over.", "cell": {"name": "cell 6", "atoms": "In24 Ga24 Zn24 O96", "side_Å": 12.75, "film's_density_g/cm³": 5.84, "defects_per_cm³": "5e+20"}, "table_in_r²SCAN": {"columns": "the O and its metals; and at its lowest minimum, H's distances to that O and to the next in Å, the furthest move of an atom of the film in Å, and the energy. Energies are in eV, over the table's lowest.", "rows": ["72 In3Zn 0.997 1.72 0.3 0.84", "73 In3Ga 0.987 1.95 0.6 0.94", "74 GaZn3 1.002 1.78 0.9 1.96", "75 Ga2Zn 0.971 2.13 0.4 0.32", "76 Ga2Zn 0.987 1.72 0.5 1.14", "78 InGa2 0.978 2.15 0.2 0.86", "79 In2Ga2 1.000 1.80 0.5 1.37", "80 In2GaZn 1.007 1.59 0.5 0.77", "81 InGaZn3 1.005 1.58 0.6 1.56", "82 GaZn3 0.979 2.15 0.8 1.07", "83 In2Zn2 0.968 2.34 1.2 0.58", "84 In2Zn2 0.978 2.00 1.0 0.79", "85 InGaZn 0.976 2.08 0.3 0.50", "86 Ga2Zn2 0.971 2.23 1.0 0.69", "87 InGa2 1.035 1.48 1.1 0.48", "88 In2GaZn 0.991 1.69 0.8 0.85", "89 In3 1.014 1.63 0.4 0.93", "90 InGaZn2 1.013 1.65 0.9 0.91", "91 InGaZn 1.001 1.72 0.8 0.85", "92 In2GaZn 0.988 1.92 0.5 1.96", "93 In2GaZn 1.004 1.75 0.5 1.41", "94 In2GaZn 1.027 1.51 0.4 0.65", "95 In2Ga 0.986 1.82 0.3 0.69", "96 In2GaZn 0.984 1.96 0.8 0.83", "97 InGa2Zn 0.968 2.33 1.8 0.54", "98 InZn3 0.973 2.06 1.2 0.68", "99 In3GaZn 0.977 1.97 0.6 0.80", "100 Ga2Zn2 0.971 2.34 0.8 0.27", "101 Ga2Zn 1.024 1.67 1.0 0.61", "102 In2GaZn 0.969 2.38 0.9 1.30", "103 Ga2Zn 0.980 2.10 0.3 1.08", "104 Ga2Zn2 0.988 1.74 1.8 0.55", "105 In2Ga 0.994 1.75 1.2 0.49", "106 GaZn2 0.973 2.15 0.6 1.03", "107 InGaZn 0.996 1.80 0.3 0.02", "108 Ga2Zn2 0.998 1.68 0.5 0.98", "109 InGa2 1.001 1.81 0.4 1.04", "110 InGaZn2 0.985 1.95 0.7 1.05", "111 In2Zn 0.977 2.09 0.3 0.48", "112 InGa2 0.977 1.84 1.1 0.82", "113 In2Ga2 1.063 1.48 1.0 1.03", "114 GaZn2 0.998 1.80 0.2 0.12", "115 In2GaZn 0.973 2.45 0.9 1.07", "116 In2GaZn 0.989 1.69 0.9 0.87", "117 In2GaZn 1.016 1.66 0.6 2.12", "118 In2Ga 1.016 1.59 0.2 0.24", "119 In3Zn 0.994 1.66 0.5 1.31", "120 Zn4 0.970 2.28 0.4 1.02", "121 InZn3 0.985 1.92 0.9 0.57", "122 In2Ga2 0.977 2.23 0.6 0.69", "123 In2Zn 0.974 2.00 0.2 0.00", "124 InGa2 0.996 1.72 0.6 0.64", "125 In2GaZn 0.971 2.42 0.4 0.89", "126 InGaZn 0.997 1.77 0.6 0.72", "127 In2Ga2 0.990 1.68 0.9 0.22", "128 InGaZn2 1.001 1.74 0.5 0.57", "129 InGaZn2 1.003 1.64 0.3 1.44", "130 InGaZn2 0.982 1.92 1.1 0.65", "131 InGaZn2 1.011 1.59 0.9 0.32", "132 GaZn3 0.982 2.02 0.7 1.35", "133 In2Zn 1.006 1.61 0.5 0.42", "134 InGa2 1.005 1.78 0.5 0.91", "135 In2GaZn 0.970 2.28 1.0 0.66", "136 Ga2Zn2 1.032 1.48 1.6 1.07", "137 In2Ga 1.024 1.50 0.4 1.12", "138 InGaZn2 1.024 1.59 0.5 1.92", "139 In3 1.022 1.55 0.9 0.62", "140 InGa2Zn2 0.969 2.43 1.0 1.01", "141 InGaZn2 0.978 2.09 2.7 0.83", "142 In2Ga 0.970 2.39 0.2 0.92", "143 InGa2Zn 0.986 1.66 0.8 1.83", "144 InGaZn 0.975 2.29 0.7 0.69", "145 In3Ga 0.994 1.70 0.5 1.49", "146 InGaZn 1.011 1.71 0.5 0.62", "147 In3Ga 0.989 1.82 0.3 1.47", "148 In3Zn 0.980 1.90 0.4 1.47", "149 In3Ga 0.972 2.27 0.6 1.18", "150 In3 0.991 1.84 0.9 0.32", "151 In2Ga2 0.995 1.91 0.8 0.38", "152 InGa2 0.976 2.16 0.3 1.10", "153 In3Ga 0.985 1.84 0.2 1.29", "154 In2Zn 0.981 2.12 0.4 1.17", "155 In2GaZn 0.980 1.78 0.9 0.39", "156 InGa2Zn 0.996 1.83 0.7 1.56", "157 In2Ga 0.968 2.38 0.2 1.08", "158 InGa2Zn 1.029 1.58 1.1 1.09", "159 GaZn2 0.983 1.70 1.1 0.06", "160 InGaZn2 0.976 2.06 0.9 1.06", "161 InGa3 0.992 1.73 0.9 1.09", "162 InGaZn 0.986 1.94 0.7 0.71", "163 InGa2Zn 1.023 1.57 0.9 1.55", "164 InGaZn2 1.021 1.68 1.2 1.17", "165 InGa2Zn 0.968 2.36 0.4 1.55", "166 InGaZn2 0.987 1.74 0.7 1.16", "167 In2GaZn 1.018 1.54 0.6 0.80"], "mean_eV": 0.91, "standard_deviation_eV": 0.44, "mean_by_metals_eV": {"GaZn2": "0.40 at 3 sites", "In2Zn": "0.52 at 4 sites", "InGaZn": "0.59 at 7 sites", "In3": "0.62 at 3 sites", "Ga2Zn2": "0.71 at 5 sites", "In2Ga2": "0.74 at 5 sites", "In2Ga": "0.76 at 6 sites", "Ga2Zn": "0.79 at 4 sites", "InGa2": "0.84 at 7 sites", "InGaZn2": "1.01 at 11 sites", "In2GaZn": "1.04 at 14 sites", "In3Zn": "1.21 at 3 sites", "In3Ga": "1.28 at 5 sites", "InGa2Zn": "1.36 at 6 sites", "GaZn3": "1.46 at 3 sites"}}, "O_on_which_no_minimum_was_kept": {"InGa2Zn": 1}, "cell's_gap_eV": {"r²SCAN": 1.39, "HSE06": 2.47, "DD-PBE0": 3.43, "HISS": 3.43, "HSE06, relaxed": 2.52}, "lowest_at_charge_+1": [{"site": "O 123 (In2Zn)", "its_metals_in_the_perfect_film_(and_how_many_O_each_has)": "Zn at 1.91 Å (5 O), In at 2.04 Å (5 O), In at 2.10 Å (6 O)", "hydrogen_is": "a hydroxyl", "hydrogen": [{"nearest_O_Å": 0.974, "next_O_Å": 2.0, "between_those_O_Å": 2.6, "nearest_O's_metals": "Zn at 2.06 Å (5 O), In at 2.16 Å (5 O), In at 2.29 Å (6 O)", "Bader_charge_e": 0.59}], "H's_wavenumbers_cm⁻¹": [3597, 993, 710], "film's_change": {"furthest_move": "O by 0.23 Å"}, "atoms_within_3.5_Å_xyz": "H 0.00 0.00 0.00; O -0.96 0.02 0.16; O 0.89 1.73 -0.48; In -1.06 1.72 -1.37; Zn -1.69 -1.91 0.06; In -1.08 0.49 2.27; O -0.38 -2.31 -1.31; O 2.16 -0.98 -1.43; Ga 1.52 -2.55 -0.62; O 0.10 2.16 2.28; In 2.83 1.21 -0.80; O -1.48 -1.71 2.27; Ga 0.76 3.11 0.78; O -0.46 0.86 -3.17; O 1.50 -1.18 2.72; O 0.77 -3.23 0.94", "formation_energy_eV": {"r²SCAN": -1.19, "HSE06": -1.03, "DD-PBE0": -0.64, "HISS": -0.7, "HSE06, relaxed": -1.01}}, {"site": "O 107 (InGaZn)", "its_metals_in_the_perfect_film_(and_how_many_O_each_has)": "Ga at 1.84 Å (5 O), Zn at 1.97 Å (4 O), In at 2.10 Å (4 O)", "hydrogen_is": "a hydroxyl", "hydrogen": [{"nearest_O_Å": 0.996, "next_O_Å": 1.8, "between_those_O_Å": 2.77, "nearest_O's_metals": "Ga at 1.96 Å (5 O), Zn at 2.12 Å (4 O), In at 2.40 Å (5 O)", "Bader_charge_e": 0.62}], "H's_wavenumbers_cm⁻¹": [3146, 1137, 968], "film's_change": {"furthest_move": "In by 0.34 Å", "bonds_made": "1 In–O"}, "atoms_within_3.5_Å_xyz": "H 0.00 0.00 0.00; O 0.26 0.83 0.49; O -0.01 -1.53 -0.95; Ga 0.60 0.40 2.37; Zn -1.26 2.28 0.24; Zn 1.19 -2.34 0.45; O -1.40 1.71 -1.54; In 1.88 1.62 -1.10; O 1.99 -0.88 1.72; O -3.06 -0.01 0.43; Zn 1.57 -1.62 -2.11; In -2.71 0.10 -1.66; Ga -1.31 -2.90 -1.14; O 2.17 0.18 -2.67; O 3.19 1.25 0.48; O -1.02 1.56 2.95", "formation_energy_eV": {"r²SCAN": -1.17, "HSE06": -0.99, "DD-PBE0": -0.6, "HISS": -0.63, "HSE06, relaxed": -0.98}}], "lowest_H⁻_at_charge_−1,_from_152_starts": [{"hydrogen_is": "H on metal", "hydrogen": [{"nearest_O_Å": 2.528, "its_metals": "Zn at 1.71 Å (4 O), In at 1.93 Å (6 O)", "Bader_charge_e": -0.45}], "H's_wavenumbers_cm⁻¹": [1562, 815, 584], "film's_change": {"furthest_move": "O by 0.50 Å"}, "atoms_within_3.5_Å_xyz": "H 0.00 0.00 0.00; Zn -0.99 1.14 -0.79; In 1.39 -0.86 1.02; Zn -1.29 0.79 1.83; O -2.52 0.10 0.16; O -0.46 -1.03 2.35; O 1.97 -1.27 -1.21; O 0.67 2.31 -1.19; O 2.36 1.00 0.86; O -1.10 -2.25 -1.42; O -1.22 2.50 0.79; In 2.55 1.14 -1.22; O 0.69 -3.05 1.01", "formation_energy_eV": {"r²SCAN": 1.0, "HSE06": 0.88, "DD-PBE0": 0.47, "HISS": 0.52, "HSE06, relaxed": 0.84}}, {"hydrogen_is": "H on metal", "hydrogen": [{"nearest_O_Å": 2.389, "its_metals": "Ga at 1.57 Å (4 O)", "Bader_charge_e": -0.44}], "H's_wavenumbers_cm⁻¹": [1862, 808, 714], "film's_change": {"furthest_move": "O by 0.61 Å", "move_over_0.5_Å": "1 O", "bonds_broken": "1 Ga–O", "bonds_made": "1 In–O"}, "atoms_within_3.5_Å_xyz": "H 0.00 0.00 0.00; Ga -1.20 -0.57 0.85; O 2.04 0.84 -0.92; In -0.14 1.41 -2.04; O -2.14 0.54 -1.27; O -0.94 0.89 2.25; O 0.13 -0.66 -2.56; O -0.20 -1.90 1.90; O -1.53 -2.21 -0.20; In 1.97 -1.15 -1.64; O 0.01 2.91 -0.53; In 0.14 2.61 1.60; Ga 0.04 -3.17 0.35; In -1.84 -1.51 -2.13; O 1.73 -2.71 -0.25; Zn 0.04 -0.44 3.21; O -2.99 -0.34 1.39", "formation_energy_eV": {"r²SCAN": 1.23, "HSE06": 1.04, "DD-PBE0": 0.62, "HISS": 0.58, "HSE06, relaxed": 1.0}}], "level_(+1/−1)_with_H⁻_alone_at_−1,_from_the_conduction_edge_eV": {"r²SCAN": 1.1, "HSE06": 0.95, "DD-PBE0": 0.55, "HISS": 0.61, "HSE06, relaxed": 0.92}, "methods_agree_on_its_sign": true, "lowest_hydroxyls_beside_two_trapped_electrons_at_charge_−1,_from_393_starts": [{"hydrogen_is": "a hydroxyl", "hydrogen": [{"nearest_O_Å": 0.997, "next_O_Å": 1.67, "between_those_O_Å": 2.66, "nearest_O's_metals": "Zn at 2.00 Å (4 O), In at 2.14 Å (5 O), In at 2.32 Å (5 O)", "Bader_charge_e": 0.63}], "trapped_electrons": {"of_the_highest_filled_level": "In with 3 O has 25% (and gains 0.80 e), Zn with 4 O has 17% (and gains 0.28 e)", "closest_of_those_metals": "In–Zn at 2.76 Å, against 3.32 in the perfect film"}, "H's_wavenumbers_cm⁻¹": [3056, 1116, 1012], "film's_change": {"furthest_move": "O by 2.10 Å", "move_over_0.5_Å": "3 O and 1 Zn", "bonds_broken": "2 In–O and 2 Zn–O", "bonds_made": "1 In–O and 1 Ga–O"}, "atoms_within_3.5_Å_xyz": "H 0.00 0.00 0.00; O -0.53 0.28 0.80; O 1.09 -0.54 -1.14; Ga 1.52 -2.02 -0.15; O 1.33 -1.59 1.62; Zn -2.51 0.46 0.67; In -0.57 -1.22 2.33; O 0.50 2.67 -0.11; O -2.09 1.40 -1.19; In 0.65 1.97 1.86; Ga 1.18 0.43 -2.66; Zn -1.85 -0.04 -2.45; Ga -1.17 2.94 -0.73; O 0.17 -3.25 -0.60; O 0.35 0.48 3.30; O 2.69 1.93 1.01", "formation_energy_eV": {"r²SCAN": 0.82, "HSE06": 0.57, "DD-PBE0": 0.15, "HISS": 0.17, "HSE06, relaxed": 0.52}}, {"hydrogen_is": "a hydroxyl", "hydrogen": [{"nearest_O_Å": 0.99, "next_O_Å": 1.69, "between_those_O_Å": 2.64, "nearest_O's_metals": "Ga at 1.88 Å (4 O), In at 2.09 Å (6 O)", "Bader_charge_e": 0.63}], "trapped_electrons": {"of_the_highest_filled_level": "In with 4 O has 26% (and gains 0.78 e), Zn with 4 O has 5% (and gains 0.08 e), In with 5 O has 5% (and gains 0.17 e)", "closest_of_those_metals": "Zn–In at 2.80 Å, against 3.02 in the perfect film"}, "H's_wavenumbers_cm⁻¹": [3195, 1120, 796], "film's_change": {"furthest_move": "In by 1.61 Å", "move_over_0.5_Å": "1 In and 3 O", "bonds_broken": "3 In–O and 2 Zn–O", "bonds_made": "2 In–O, 1 Ga–O and 1 Zn–O"}, "atoms_within_3.5_Å_xyz": "H 0.00 0.00 0.00; O -0.09 0.76 0.63; O -0.01 -0.87 -1.44; Ga 0.61 0.62 2.37; In -1.87 1.77 0.21; Ga -1.68 -0.71 -2.16; O -2.74 0.19 -0.95; In 0.16 -2.85 -0.55; O 1.10 -1.12 2.46; Ga 1.77 -0.85 -2.22; O 2.14 -2.01 -0.74; Zn 0.90 2.44 -1.75; O -1.02 2.55 -1.81; O 1.52 0.96 -2.84", "formation_energy_eV": {"r²SCAN": 1.05, "HSE06": 0.81, "DD-PBE0": 0.44, "HISS": 0.64, "HSE06, relaxed": 0.77}, "notes": ["Here, in r²SCAN, the highest filled level lies over the conduction edge or within 0.3 eV of it, so in a larger cell the band may take its electrons."]}, {"hydrogen_is": "a hydroxyl", "hydrogen": [{"nearest_O_Å": 0.971, "next_O_Å": 2.25, "between_those_O_Å": 2.67, "nearest_O's_metals": "Ga at 2.02 Å (6 O), In at 2.30 Å (6 O)", "Bader_charge_e": 0.57}], "trapped_electrons": {"of_the_highest_filled_level": "Zn with 3 O has 20% (and gains 0.45 e), In with 4 O has 19% (and gains 0.58 e)", "closest_of_those_metals": "Zn–In at 2.56 Å, against 3.03 in the perfect film"}, "H's_wavenumbers_cm⁻¹": [3650, 980, 611], "film's_change": {"furthest_move": "O by 1.86 Å", "move_over_0.5_Å": "1 O", "bonds_broken": "1 In–O and 1 Zn–O", "bonds_made": "1 Ga–O"}, "atoms_within_3.5_Å_xyz": "H 0.00 0.00 0.00; O -0.53 0.30 -0.75; O -1.32 -1.44 1.11; Ga -2.39 -0.06 -0.04; O 2.35 -0.09 0.89; In 0.77 -0.69 -2.37; O 0.58 -2.36 -1.08; Zn -1.15 0.01 2.41; In 2.17 1.67 -0.38; O -2.07 1.33 1.32; Ga -1.11 -2.72 -0.42; O 1.08 2.57 1.30; In -0.94 3.06 0.82; O -2.68 -1.76 -0.96; O 0.50 0.21 3.35", "formation_energy_eV": {"r²SCAN": 1.1, "HSE06": 0.94, "DD-PBE0": 0.56, "HISS": 0.73, "HSE06, relaxed": 0.9}, "notes": ["Here, in r²SCAN, the highest filled level lies over the conduction edge or within 0.3 eV of it, so in a larger cell the band may take its electrons."]}], "that_level_with_the_lower_of_H⁻_and_a_hydroxyl_beside_two_trapped_electrons_eV": {"r²SCAN": 1.01, "HSE06": 0.8, "DD-PBE0": 0.39, "HISS": 0.43, "HSE06, relaxed": 0.77}, "methods_agree_on_that_one's_sign": true, "notes": ["The defect was undone at 37 minima of charge +1, and the film gained under 0.05 eV at each."], "run_times": ["rough r²SCAN relaxations of a search, in our DFT code, 159 runs (168 to 169 atoms): 53 to 2,625 s each on 4 vCPUs (AMD EPYC, Intel Xeon).", "r²SCAN single points at the search's sites, with the search for lower states, in our DFT code, 2 runs (169 atoms): 94 to 102 s each on one H100.", "r²SCAN single points at the search's sites, with the search for lower states, in our DFT code, 2 runs (169 atoms): 87 to 107 s each on one H200.", "rough r²SCAN relaxations of a search, in our DFT code, 17 runs (169 atoms): 27 to 62 s each on one H200.", "rough r²SCAN relaxations of a search, in our DFT code, 3 runs (169 atoms): 22 to 45 s each on one H100.", "r²SCAN relaxation and single point, in our DFT code, 3 runs (168 to 169 atoms): 17 to 19 s each on one H100.", "single points in HSE06, DD-PBE0, HISS, with the search for lower states, in our DFT code, 12 runs (168 to 169 atoms): 38 to 55 s each on one H200.", "HSE06 relaxation and single point, in our DFT code, 5 runs (168 to 169 atoms): 20 to 32 s each on one H200.", "r²SCAN relaxation and single point, in our DFT code, 4 runs (169 atoms): 13 to 18 s each on one H200.", "HSE06 relaxation and single point, in our DFT code, 6 runs (169 atoms): 26 to 36 s each on one H100.", "single points in r²SCAN, HSE06, DD-PBE0, HISS, with the search for lower states, in our DFT code (168 atoms): 146 s on one H100.", "single points in HSE06, with the search for lower states, in our DFT code (168 atoms): 40 s on one H100.", "single points in HSE06, DD-PBE0, HISS, with the search for lower states, in our DFT code, 13 runs (169 atoms): 39 to 63 s each on one H100.", "the whole cell's rough r²SCAN force constants, by finite differences, in our DFT code, 8 runs (169 atoms): 126 to 179 s each on one H200.", "r²SCAN saddle search and single point, in our DFT code, 6 runs (169 atoms): 13 to 18 s each on one H200.", "HSE06 saddle search and single point, in our DFT code, 10 runs (169 atoms): 28 to 44 s each on one H100.", "the whole cell's rough r²SCAN force constants, by finite differences, in our DFT code, 10 runs (169 atoms): 134 to 173 s each on one H100.", "HSE06 saddle search and single point, in our DFT code, 4 runs (169 atoms): 29 to 31 s each on one H200.", "r²SCAN saddle search and single point, in our DFT code (169 atoms): 19 s on one H100.", "the molecule H₂ in each method, in our DFT code (2 atoms): 114 s on 8 vCPUs (AMD EPYC).", "r²SCAN saddle search and single point, in our DFT code, 7 runs (169 atoms): 196 to 335 s each on 8 vCPUs (AMD EPYC, Intel Xeon).", "r²SCAN relaxation and single point, in our DFT code, 4 runs (169 atoms): 152 to 278 s each on 8 vCPUs (AMD EPYC, Intel Xeon).", "r²SCAN force constants by finite differences, in our DFT code, 5 runs (169 atoms): 14 to 17 s each on one H200.", "r²SCAN force constants by finite differences, in our DFT code (169 atoms): 13 s on one H100.", "r²SCAN force constants by finite differences, in our DFT code, 3 runs (169 atoms): 540 to 849 s each on 8 vCPUs (Intel Xeon)."]}